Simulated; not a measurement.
{"formula": "MgFeAl4", "space_group": "Pmma", "property": "orbital make-up of the electronic states", "method": {"name": "r²SCAN, with Löwdin's projections of the states", "program": "our DFT code", "known_error": "In our tests on 61 crystals, our DFT code and VASP agreed within 0.05 eV on a centre and 1 point on a share nine times in ten, but another choice of orbitals often changes a share by 10 to 60% of itself, and typically moves a centre by 0.1 eV, or by 0.3 for an early metal's d and 0.7 for a metal's p."}, "notes": ["Our DFT code projects the states on free atoms' orbitals, made orthogonal by Löwdin's method, and our own script averages over energy, so counts and shares are approximate.", "A shell's centre is the mean energy of the middle 80% of its filled states, over all its element's atoms, and its marks are the means around their 10% and 90% points. Its count includes its share of the bonds, so a formally empty shell has one too.", "Energies are from the Fermi level, and states are counted down to −12 eV, or −17 for Al 3p. A shell may have gaps between its marks, so its centre is a mean and needn't be a level. Weight in a distant band can pull a mark far out, and the centre too.", "Densities of states are of both spins, and are converged to about 5%, except beside narrow peaks and in dips. Those at the Fermi level are averaged over about 0.1 eV, so beside a steep edge they take in its tail.", "The rest of the states lies in shells that aren't named, such as most elements' outer s, or in no orbital, as between the atoms. Most metals' empty p shells aren't projected on, so their neighbours' counts and shares take in part of that weight.", "The remaining notes are on the crystal's structure and ground state.", "r²SCAN puts the magnetic metals Cr, Fe and Co too low in energy beside many of their compounds, so one that has been made can seem unstable, most of all where that element is among its competing phases.", "r²SCAN can give a metal moments that are too large, or that the real one lacks, and can choose the wrong order."], "values": {"filled_shells": {"Fe 3d": {"electrons_per_atom": 7.2, "centre_eV": -1.89, "lower_mark_eV": -3.6, "upper_mark_eV": -0.7}, "Al 3p": {"electrons_per_atom": 2.4, "centre_eV": -3.72, "lower_mark_eV": -7.9, "upper_mark_eV": -0.9}}, "states_at_the_fermi_level_per_eV_per_atom": 0.25, "mean_states_per_eV_per_atom_in_ranges_from_the_fermi_level": {"−1.5 to 0 eV": 0.59, "−0.3 to 0 eV": 0.27, "0 to 0.3 eV": 0.25, "0 to 1.5 eV": 0.37}, "shares_at_the_fermi_level_percent": {"Al 3p": 42, "Fe 3d": 35, "the rest": 23}, "states_at_the_fermi_level_per_eV_per_atom_of_its_element": {"Fe 3d": 0.53, "Al 3p": 0.16}}, "structure": {"cell": {"a": 8.218, "b": 3.367, "c": 6.94}, "sites": [["Mg", "2e", 0.25, 0, 0.4254], ["Fe", "2e", 0.25, 0, 0.8184], ["Al", "2a", 0, 0, 0], ["Al", "2f", 0.25, 0.5, 0.0764], ["Al", "4j", 0.0559, 0.5, 0.6892]], "relaxed_in": "r²SCAN", "starting_structure": "a calculated one from the Alexandria database"}, "ground_state": {"method": "r²SCAN", "program": "our DFT code", "energy_above_hull_meV_per_atom": 57, "magnetic_order": "ferromagnetic"}, "notes_on_the_results": {"notes": ["Within 1.5 eV of the Fermi level the density of states, per eV and atom and averaged over about 0.1 eV, is highest (0.87) at −1.25 eV. Within 1.5 eV of the Fermi level it is lowest (0.24) at +0.15 eV."]}, "run_times": {"this_property": ["Our DFT code, r²SCAN single point with density of states (12 atoms, 275 k-points, 1,600-point k-mesh for the density of states, spin-polarised): 57 s on 16 vCPUs (Intel Xeon)."]}}